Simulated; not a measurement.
{"formula": "Cs2AgBiCl6", "space_group": "Fm-3m", "property": "the band gap in LAK, TASK, mTASK or HLE17, semilocal stand-ins for a hybrid", "method": {"name": "a meta-GGA made for gaps, starting from the crystal as relaxed in r²SCAN+rVV10", "program": "VASP 6.6.1", "settings": {"functional": "TASK"}, "run_in": "TASK", "in_general": "Each meta-GGA is self-consistent on the ground state's structure and magnetic order, without spin–orbit coupling. In our tests against measured gaps, mean errors for s–p semiconductors and wide-gap insulators were: TASK +0.1 and −0.5 eV, mTASK +0.4 and +0.5, LAK −0.2 and −2.4, HLE17 −0.3 and −1.7, and r²SCAN −0.6 and −2.5. All were low for oxides with empty d shells, and TASK averaged −0.7 in oxides and fluorides. VASP gives the levels, and our own scripts find the band edges. Any check in GPAW calls Libxc through a wrapper of our own for LAK and HLE17, and makes some of its PAW files afresh.", "caveats": ["With Tl, Pb or Bi, TASK's gaps lay 0.9 eV over the measured ones on average in our 15 tests, partly for want of spin–orbit coupling."]}, "notes": ["With Tl, Pb or Bi, TASK's gaps lay 0.9 eV over the measured ones on average in our 15 tests, partly for want of spin–orbit coupling."], "structure": {"cell": {"a": 10.719}, "sites": [["Cs", "8c", 0.25, 0.25, 0.25], ["Ag", "4a", 0, 0, 0], ["Bi", "4b", 0.5, 0.5, 0.5], ["Cl", "24e", 0.2486, 0, 0]], "relaxed_in": "r²SCAN+rVV10", "starting_structure": "a measured one from the Crystallography Open Database"}, "values": {"band_gap_in_TASK_in_eV": 2.82, "excess_of_the_least_direct_gap_over_the_band_gap_in_TASK_in_eV": 0.99}, "notes_on_the_results": {"notes": ["Band gap in TASK, by VASP, on the structure that r²SCAN+rVV10 gave: 2.82 eV, indirect, from X to L. The least direct gap is 3.82 eV, at a point near k = (0.78, 0.44, 0.22). Here k is in the reciprocal axes of the conventional cell.", "Band gap in r²SCAN+rVV10 itself, by our DFT code in the ground state: 2.13 eV, indirect, from X to L."]}, "run_times": {"this_calculation": ["VASP, TASK ground state and band-edge search (10 atoms, 3×3×3 k-mesh): 3.2 min on 16 vCPUs (AMD EPYC)."]}}